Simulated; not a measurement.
{"formula": "PdTe2", "space_group": "P-3m1", "property": "relaxed structure and ground state", "method": {"name": "vdW-DF3-opt2", "program": "VASP 6.6.1", "in_general": "The crystal is relaxed with density functional theory in VASP, a plane-wave PAW code, using vdW-DF3-opt2, a nonlocal van der Waals functional, with spin. DFT starts from a learned potential's guess (PET-MAD or PET-OMat) where that lies near the starting structure, and from the starting structure too where the guess goes far. A few collinear magnetic orders are tried wherever a moment survives, and the relaxation keeps the starting symmetry unless such an order lowers it. All this is at 0 K, for perfectly ordered crystals, without zero-point energy, spin–orbit coupling or a Hubbard U. VASP gives the energies, forces and stresses, and our own optimiser moves the atoms and the cell, with the stress corrected for the finite cutoff."}, "values": {"volume_Å3_per_atom": 24.6, "density_g_per_cm3": 8.14, "formation_energy_eV_per_atom": -0.341, "band_gap_eV": 0.0, "magnetic_order": "none"}, "structure": {"cell": {"a": 4.07, "c": 5.143}, "sites": [["Pd", "1a", 0, 0, 0], ["Te", "2d", "1/3", "2/3", 0.2674]], "relaxed_in": "vdW-DF3-opt2", "starting_structure": "a measured one from the Crystallography Open Database", "before_relaxation": {"space_group": "P-3m1", "cell": {"a": 4.024, "c": 5.113}, "sites": [["Pd", "1a", 0, 0, 0], ["Te", "2d", "1/3", "2/3", 0.2663]]}}, "measured": ["Measured at 113 K: a = 4.024 Å and c = 5.113 Å (Pell et al., Acta Crystallographica C, 1996; COD 2004955). The relaxed volume is 2.9% larger. In the measured cell, the relaxed fractional coordinates put every atom within 0.01 Å of its measured place."], "notes_on_the_results": {"notes": ["Relaxed PdTe₂: space group P-3m1, 3 atoms in the primitive cell, 24.60 Å³ per atom, 8.14 g/cm³", "Neighbours: Pd has 6 Te at 2.72 Å [PdTe₆ octahedron, angles 83 to 97°]. Te has 3 Pd at 2.72 Å.", "The strongest bonds, judged by their lengths, form layers, and the shortest contact between those is Te–Te at 3.35 Å.", "Formation energy: −0.341 eV per atom, from fcc Pd (space group Fm-3m, ferromagnetic in vdW-DF3-opt2, unlike the real metal) and trigonal Te (space group P3_121).", "Magnetism: no moments. No lower state came from starting with parallel spins.", "Band gap (vdW-DF3-opt2): none, so it is a metal. The density of states at the Fermi level, averaged over about 0.1 eV, is 0.50 per eV per atom."]}, "run_times": {"this_calculation": ["VASP, vdW-DF3-opt2 single point, 3 runs (3 atoms, light settings): from 21 s (384 k-points) to 25 s (384 k-points, spin-polarised) on 16 vCPUs (AMD EPYC), summing to 69 s.", "The learned potential PET-OMat, finite-difference Hessian to precondition DFT's relaxation, 2 runs (3 atoms): 6 to 11 s each on 4 vCPUs (AMD EPYC).", "VASP, vdW-DF3-opt2 relaxation, 2 runs (3 atoms): 88 s (288 k-points, 5 steps) and 3.7 min (1,764 k-points, 4 steps) on 16 vCPUs (AMD EPYC).", "VASP, vdW-DF3-opt2 single point with band energies (3 atoms, 800 k-points, bands at 208 k-points): 73 s on 16 vCPUs (AMD EPYC).", "Together these used 2.0 vCPU-hours."]}}